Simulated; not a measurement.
{"formula": "Cs2IrF6", "space_group": "P-3m1", "property": "electric field gradients and quadrupole couplings", "method": {"name": "r²SCAN", "program": "dft", "known_error": "These runs use the DFT code's usual PAW data, as the ground state did."}, "notes": ["The gradients are for atoms at rest. Vzz is the tensor's principal value of largest size. A coupling is the size of eQVzz/h, for the isotope's tabulated quadrupole moment Q (Stone, IAEA, INDC(NDS)-0833, 2021).", "Spin–orbit coupling is left out, which can move the gradients at and beside Ir. In our tests it moved some heavy elements' by next to nothing, and Bi's in Bi₂Se₃ by over half.", "The gradients are those of the magnetic state, whose order, uneven filling of the orbitals or slight distortion can give a site a gradient or an asymmetry that the structure's symmetry forbids. Where it makes a site's atoms differ, the largest is given. An NQR line leaves out the hyperfine field of that order, which would split it.", "The gradient at Ir depends on how its open d shell is filled, which spin–orbit coupling, left out here, can change. In our tests on four salts of Fe with nearly degenerate d orbitals, the splittings were mostly 1.6 to 3 times too large.", "The remaining notes are on the crystal's structure and ground state.", "The magnetic orders were compared without spin–orbit coupling, which is strong on Ir, and can change which is lowest.", "r²SCAN can choose the wrong magnetic order, or give one to a crystal that really has none."], "caution": "The crystal's structure or ground state is in some doubt; see the notes after the results.", "structure": {"cell": {"a": 6.237, "c": 4.991}, "sites": [["Cs", "2d", "1/3", "2/3", 0.2925], ["Ir", "1a", 0, 0, 0], ["F", "6i", 0.1504, 0.8496, 0.7835]], "relaxed_in": "r²SCAN", "starting_structure": "a measured one from the Crystallography Open Database"}, "values": {"sites": {"Cs": {"Vzz_1e21_V_per_m2": 2.24, "asymmetry": 0.0, "isotope": "133Cs", "quadrupole_coupling_size_MHz": 0.185, "highest_NQR_line_MHz": 0.04}, "Ir": {"Vzz_1e21_V_per_m2": 44.2, "asymmetry": 0.0, "Vzz_axis": "along c", "isotope": "191Ir", "quadrupole_coupling_size_MHz": 871, "highest_NQR_line_MHz": 436}, "F": {"Vzz_1e21_V_per_m2": 16.8, "asymmetry": 0.21}}}, "ground_state": {"method": "r²SCAN", "program": "dft", "energy_above_hull_meV_per_atom": 0, "magnetic_order": "antiferromagnetic", "kind_of_order_is_decided_in_this_method": false}, "notes_on_the_results": {"notes": ["By Löwdin's projections in the DFT code, Ir's d orbitals hold 6.73 electrons, and dxy + dx²−y² − (dxz + dyz)/2 − dz² is +0.48, with z along the axis of Vzz. These counts move charge from anions to cations, so they compare only between sites with like neighbours, and to about 0.03 electron. A positive imbalance makes Vzz more positive, but uneven p orbitals, which aren't counted, often outweigh it.", "The gradient at Ir is less sure than the known error says.", "The remaining notes are on the crystal's structure and ground state.", "The magnetic order is undecided, since the lowest states are too close to rank with confidence.", "The gap depends on the order: in r²SCAN and on the same k-points, another state, with a net moment of 1.0 μB per formula unit, has a gap that is 0.06 eV narrower.", "Without a U, the gap in r²SCAN of a compound with moments on an open d shell can be several times too narrow.", "We don't give the band gap with spin–orbit coupling, which is in doubt."]}, "run_times": {"this_property": ["r²SCAN single point with electric field gradients (18 atoms, 144 k-points, spin-polarised): 44 s on 4 vCPUs (Intel Xeon).", "r²SCAN single point (18 atoms, 144 k-points, spin-polarised): 22 s on 16 vCPUs (AMD EPYC).", "Together these used 8.8 vCPU-minutes."]}}